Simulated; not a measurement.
{"formula": "HgGa2Se4", "space_group": "I-4", "property": "relaxed structure and ground state", "method": {"name": "vdW-DF2", "program": "VASP 6.6.1", "in_general": "The crystal is relaxed with density functional theory in VASP, a plane-wave PAW code, using vdW-DF2, a nonlocal van der Waals functional, with spin. DFT starts from a learned potential's guess (PET-MAD or PET-OMat) where that lies near the starting structure, and from the starting structure too where the guess goes far. A few collinear magnetic orders are tried wherever a moment survives, and the relaxation keeps the starting symmetry unless such an order lowers it. All this is at 0 K, for perfectly ordered crystals, without zero-point energy, spin–orbit coupling or a Hubbard U. VASP gives the energies, forces and stresses, and our own optimiser moves the atoms and the cell, with the stress corrected for the finite cutoff."}, "values": {"volume_Å3_per_atom": 29.4, "density_g_per_cm3": 5.29, "formation_energy_eV_per_atom": -0.428, "band_gap_eV": 0.49, "least_direct_gap_eV": 0.49, "magnetic_order": "none"}, "structure": {"cell": {"a": 6.033, "c": 11.308}, "sites": [["Hg", "2a", 0, 0, 0], ["Ga", "2b", 0, 0, 0.5], ["Ga", "2c", 0, 0.5, 0.25], ["Se", "8g", 0.2216, 0.238, 0.6405]], "relaxed_in": "vdW-DF2", "starting_structure": "a calculated one from the Materials Project", "before_relaxation": {"space_group": "I-4", "cell": {"a": 5.803, "c": 10.873}, "sites": [["Hg", "2a", 0, 0, 0], ["Ga", "2b", 0, 0, 0.5], ["Ga", "2c", 0, 0.5, 0.25], ["Se", "8g", 0.225, 0.237, 0.6388]]}}, "notes_on_the_results": {"notes": ["Relaxed HgGa₂Se₄: space group I-4, 7 atoms in the primitive cell, 29.40 Å³ per atom, 5.29 g/cm³", "Neighbours: Hg has 4 Se at 2.80 Å [HgSe₄ tetrahedron]. Ga1 has 4 Se at 2.52 Å [GaSe₄ tetrahedron, angles 102 to 113°]. Ga2 has 4 Se at 2.53 Å [GaSe₄ tetrahedron, angles 104 to 121°]. Se has 2 Ga at 2.52 and 2.53 Å (110° apart) and 1 Hg at 2.80 Å.", "Formation energy: −0.428 eV per atom, from fcc Hg (space group Fm-3m, not its usual form), α-Ga (space group Cmce) and trigonal Se (space group P3_121).", "Magnetism: no moments survive from a start with parallel spins.", "Band gap (vdW-DF2): 0.49 eV, direct, at Γ."]}, "run_times": {"this_calculation": ["VASP, vdW-DF2 single point, 3 runs (7 atoms): from 28 s (5×5×5 k-mesh) to 45 s (128 k-points) on 16 vCPUs, summing to 1.8 min.", "The learned potential PET-OMat, finite-difference Hessian to precondition DFT's relaxation (7 atoms): 6 s on 4 vCPUs (AMD EPYC).", "VASP, vdW-DF2 relaxation (7 atoms, 4×4×4 k-mesh, 3 steps): 2.5 min on 16 vCPUs (Intel Xeon).", "VASP, vdW-DF2 single point with band energies (7 atoms, 5×5×5 k-mesh, bands at 100 k-points): 59 s on 16 vCPUs (AMD EPYC).", "Together these used 84 vCPU-minutes."]}}